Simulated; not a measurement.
{"formula": "SrZn2(AsO4)2", "space_group": "P2_1/c", "property": "point defect", "of": {"defect": "N on O's site", "site": ["O", "4e", 0.2832, 0.6322, 0.0002]}, "method": {"name": "DD-RSH-CAM supercell at one k-point, with the atoms held where r²SCAN left them after a search in PBEsol, and corrected for its size", "program": "VASP 6.6.1, with our DFT code for the band gap and the permittivities, and pydefect 0.10.1 for the correction", "known_error": "Four deep acceptors' levels were 0.4 to 1.2 eV deeper than measured."}, "notes": ["Each charge's spin was chosen at a k-point that splits degenerate levels, and in PBEsol unless another came close there, so a higher one may be the true one. Only the nearest neighbours are listed, so longer bonds may be left out.", "In our tests on nine oxides of Zn, Cd or main-group metals, DD-RSH-CAM's gap was always wider than the measured one, by 0.7 eV on average. So this gap may be too wide, and levels may lie nearer one edge or both than is given.", "The remaining notes are on the crystal's structure and ground state.", "The gap in r²SCAN is typically 20 to 30% too narrow, by our tests."], "caution": "Some of these results are doubtful; see the notes after them.", "structure": {"cell": {"a": 8.597, "b": 9.753, "c": 9.278, "beta": 92.06}, "sites": [["Sr", "4e", 0.2487, 0.0834, 0.1149], ["Zn", "4e", 0.0769, 0.6851, 0.0485], ["Zn", "4e", 0.4276, 0.0735, 0.7217], ["As", "4e", 0.0595, 0.0827, 0.7512], ["As", "4e", 0.4503, 0.7033, 0.062], ["O", "4e", 0.0195, 0.0647, 0.312], ["O", "4e", 0.0607, 0.6255, 0.6151], ["O", "4e", 0.0693, 0.2002, 0.6189], ["O", "4e", 0.2382, 0.0664, 0.8324], ["O", "4e", 0.2832, 0.6322, 0.0002], ["O", "4e", 0.4164, 0.2056, 0.5677], ["O", "4e", 0.4283, 0.6331, 0.6186], ["O", "4e", 0.4746, 0.1037, 0.3025]], "relaxed_in": "r²SCAN", "starting_structure": "a measured one from the Crystallography Open Database"}, "values": {"host_band_gap_eV": 7.7, "stable_charges": [1, 0, -1], "transition_levels": [{"charges": "+1/0", "above_valence_band_eV": 3.15, "below_conduction_band_eV": 4.55}, {"charges": "0/-1", "above_valence_band_eV": 5.0, "below_conduction_band_eV": 2.7}]}, "ground_state": {"method": "r²SCAN", "program": "our DFT code", "energy_above_hull_meV_per_atom": 0, "magnetic_order": "none"}, "notes_on_the_results": {"notes": ["Charges from +1 to −1 were calculated, in a supercell of 104 atoms whose images lie 12.4 Å apart. There, at one mean-value k-point, away from Γ, VASP relaxed 13 defect structures with PBEsol, and then, with r²SCAN, the best at each charge that the defect held. A relaxation stops, often at its first step in the second functional, once it is predicted to gain under 4 meV more in the first or 8 meV in the second, and that gain is counted. One that runs out of steps may have up to 50 meV left. The size correction (after Kumagai and Oba) uses a static permittivity of 7.1 to 7.6 by axis. Of three sites it is on the one that is lowest at a charge of −1, by 0.03 and 0.28 eV in PBEsol. Its other charges were started only there, and on another site its levels may differ. Of the eight sites that O has, only three were calculated.", "VASP then ran DD-RSH-CAM on three of the defect's structures and on the perfect cell, with the atoms held. Those are the states that were stable in r²SCAN or might become so, and the hybrid hasn't tested any other charge. The valence-band top is the perfect cell's highest level, moved by r²SCAN's step from its k-point to the true top, and the gap of 7.7 eV is DD-RSH-CAM's by our DFT code. DD-RSH-CAM's share of exact exchange falls from 100% at short range to 35% at long range, which is the inverse of the crystal's electronic permittivity, and is half way between at 0.4 Å.", "As the Fermi level rises through the gap, the defect's charge goes from +1 to 0, then −1. (+1/0) lies 3.15 eV above the valence-band top and 4.55 eV below the conduction-band bottom. (0/−1) lies 5.00 eV above the valence-band top and 2.70 eV below the conduction-band bottom.", "Counting from the valence-band top, the study from r²SCAN's energies, in HSE06's gap of 5.1 eV, has (+1/0) at 1.23 eV; (0/−1) at 2.92 eV. That puts (+1/0) 3.84 eV and (0/−1) 2.16 eV below HSE06's conduction-band bottom.", "At a charge of −1, it has 1 As at 1.72 Å and 1 Zn at 1.89 Å, where O had 1 As at 1.68 Å and 1 Zn at 1.92 Å, and lies 0.5 Å off the site. At a charge of 0, with one unpaired electron and 87% of the atoms' spin on one N, it has 1 As at 1.79 Å and 1 Zn at 1.93 Å, where O had 1 As at 1.68 Å and 1 Zn at 1.92 Å. At a charge of +1, with two unpaired electrons and 87% of the atoms' spin on one N, it has 1 As at 1.86 Å and 1 Zn at 1.96 Å, where O had 1 As at 1.68 Å and 1 Zn at 1.92 Å.", "At a charge of +1, DD-RSH-CAM leaves a force of 1.4 eV/Å, net of any in the perfect cell, on an atom, so that state might gain up to some tenths of an eV by relaxing."]}, "run_times": {"this_property": ["Our DFT code, r²SCAN DFPT permittivity and Born charges with their ground state (52 atoms, 16 k-points, further k-points of its own for the field's response): 70 s on 16 vCPUs (AMD EPYC).", "Our DFT code, RPA@r²SCAN dielectric matrix at one q-point with its ground state (52 atoms, 1 k-point, 3,243 empty bands, 100 eV screening cutoff): 3.5 min on 16 vCPUs (AMD EPYC).", "Our DFT code, DD-RSH-CAM single point (52 atoms, 8 k-points): 4.0 min on 32 vCPUs (AMD EPYC).", "Our DFT code, r²SCAN single point (52 atoms, 16 k-points): 14 s on 16 vCPUs (AMD EPYC).", "Our DFT code, HSE06 single point (52 atoms, 8 k-points): 3.6 min on 32 vCPUs (AMD EPYC).", "Our DFT code, r²SCAN single point with band energies (52 atoms, 36 k-points, bands at 4 k-points): 24 s on 16 vCPUs (AMD EPYC).", "Our DFT code, r²SCAN DFPT Γ-point phonons, permittivity and Born charges with their ground state (52 atoms, 16 k-points, further k-points of its own for the field's response): 5.8 min on 16 vCPUs (AMD EPYC).", "pydefect, finite-size charge corrections, 14 runs: 1 to 3 s each on 4 vCPUs, summing to 32 s.", "Its runs, timed or not, include those on the perfect crystal, and the semilocal search for the defect's structures."]}}